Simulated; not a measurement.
{"formula": "Pd8GeAs2", "space_group": "C2/m", "property": "orbital make-up of the electronic states", "method": {"name": "r²SCAN, with Löwdin's projections of the states", "program": "our DFT code", "known_error": "In our tests on 61 crystals, our DFT code and VASP agreed within 0.05 eV on a centre and 1 point on a share nine times in ten, but another choice of orbitals often changes a share by 10 to 60% of itself, and typically moves a centre by 0.1 eV, or by 0.3 for an early metal's d and 0.7 for a metal's p."}, "notes": ["Our DFT code projects the states on free atoms' orbitals, made orthogonal by Löwdin's method, and our own script averages over energy, so counts and shares are approximate.", "A shell's centre is the mean energy of the middle 80% of its filled states, over all its element's atoms, and its marks are the means around their 10% and 90% points. Its count includes its share of the bonds, so a formally empty shell has one too.", "Energies are from the Fermi level, and states are counted down to −12 eV, or −17 for Ge 4s, Ge 4p, As 4s and As 4p. A shell may have gaps between its marks, so its centre is a mean and needn't be a level. Weight in a distant band can pull a mark far out, and the centre too.", "Densities of states are of both spins, and are converged to about 5%, except beside narrow peaks and in dips. Those at the Fermi level are averaged over about 0.1 eV, so beside a steep edge they take in its tail.", "The rest of the states lies in shells that aren't named, such as most elements' outer s, or in no orbital, as between the atoms. Most metals' empty p shells aren't projected on, so their neighbours' counts and shares take in part of that weight."], "structure": {"cell": {"a": 14.473, "b": 4.105, "c": 6.092, "beta": 111.61}, "sites": [["Pd", "4i", 0.0895, 0, 0.4525], ["Pd", "4i", 0.1726, 0, 0.9615], ["Pd", "4i", 0.3063, 0, 0.6988], ["Pd", "4i", 0.4689, 0, 0.1994], ["Ge", "2a", 0, 0, 0], ["As", "4i", 0.3238, 0, 0.3173]], "relaxed_in": "r²SCAN", "starting_structure": "a calculated one from the Alexandria database"}, "values": {"filled_shells": {"Pd 4d": {"electrons_per_atom": 9.3, "centre_eV": -3.06, "lower_mark_eV": -5.3, "upper_mark_eV": -1.3}, "Ge 4s": {"electrons_per_atom": 1.4, "centre_eV": -9.64, "lower_mark_eV": -10.4, "upper_mark_eV": -3.4}, "Ge 4p": {"electrons_per_atom": 2.7, "centre_eV": -4.16, "lower_mark_eV": -6.1, "upper_mark_eV": -0.8}, "As 4s": {"electrons_per_atom": 1.6, "centre_eV": -12.18, "lower_mark_eV": -13.0, "upper_mark_eV": -4.4}, "As 4p": {"electrons_per_atom": 3.4, "centre_eV": -5.04, "lower_mark_eV": -6.7, "upper_mark_eV": -1.0}}, "states_at_the_fermi_level_per_eV_per_atom": 0.36, "mean_states_per_eV_per_atom_in_ranges_from_the_fermi_level": {"−1.5 to 0 eV": 0.78, "−0.3 to 0 eV": 0.38, "0 to 0.3 eV": 0.33, "0 to 1.5 eV": 0.36}, "shares_at_the_fermi_level_percent": {"Pd 4d": 53, "As 4p": 21, "Ge 4p": 9, "As 4s": 3, "Ge 4s": 2, "the rest": 12}, "states_at_the_fermi_level_per_eV_per_atom_of_its_element": {"Pd 4d": 0.26, "Ge 4s": 0.063, "Ge 4p": 0.34, "As 4s": 0.063, "As 4p": 0.42}}, "ground_state": {"method": "r²SCAN", "program": "our DFT code", "energy_above_hull_meV_per_atom": 12, "magnetic_order": "none"}, "notes_on_the_results": {"notes": ["Within 1.5 eV of the Fermi level the density of states, per eV and atom and averaged over about 0.1 eV, is highest (1.73) at −1.45 eV. Within 1.5 eV of the Fermi level it is lowest (0.28) at +0.40 eV."]}, "run_times": {"this_property": ["Our DFT code, r²SCAN single point with density of states (11 atoms, 567 k-points, 3,468-point k-mesh for the density of states): 78 s on 16 vCPUs (AMD EPYC)."]}}